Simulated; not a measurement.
{"capacitor": "A film of polar (Pca2₁) Hf₀.₅Zr₀.₅O₂ (111), 6 cation planes thick, at the polar bulk's lattice, between Ru(0001) electrodes, with Al in place of the metal of the electrode's first plane at the top face", "model": "It's a periodic stack at 0 K, which starts as one domain with abrupt, coherent interfaces, though the search may move their outermost anions. One slab of the electrode joins the film's top to the next image's bottom, which shorts the capacitor. The cell's area is 45.3 Å², each plane has 4 of the film's cations, and the electrodes are strained onto it. The alloy is one ordered arrangement, with the same composition in every layer, so its gap can differ from a random alloy's. Unless a change is named, the film starts stoichiometric, with each face ending in a whole plane of O, one for each outermost cation. Its polar axis is at about 55° to its normal. Polarisation is counted from the cubic fluorite's, with every O kept between its two planes of cations.", "method": "Plane-wave PAW DFT in VASP 6.6.1 at 520 eV, with 4 irreducible k-points, Gaussian smearing of 0.15 eV and no spin. For each face the learned potential PET-MAD proposed structures, from a basin-hopping search of the registry and the outermost atoms' places, at one orientation of the electrode. Where it found several low ones, they were ranked by three DFT steps each, in a film of 4 cation planes whose middle was held as in the bulk. The whole stack's atoms and its third cell vector were then relaxed in r²SCAN+rVV10, with PET-MAD proposing the steps. Every other method is a single point on that structure. A barrier is the distance from the Fermi level to the film's band edge, extrapolated to its outermost cations along the straight line of the electrostatic potential at its middle's atoms, whose slope is the field. In a polar (001) fluorite that line is fitted with a tail from each face, which falls to 31% a plane, so its field is the one that the middle would have without the faces' distortions. r²SCAN+rVV10's edges are those of a crystal that repeats the film's middle, on a Γ-centred mesh and without spin–orbit coupling. Each other method's edges are those, moved by its difference from r²SCAN+rVV10 in the bulk. r²SCAN+rVV10, PBEsol, LDA and RPBE, whose gaps are too small, are each self-consistent in the whole stack, as is TASK, whose gap is wider. The values with HSE06's edges keep r²SCAN+rVV10's potential and Fermi level in the stack. The polarisation is the Berry phase of the crystal that repeats the middle, and the displacement field adds the electrons' response to the film's field, by PBEsol's optical permittivity. A layer's offset is null where it lacks a fifth or more of the bulk's anions. A contact is a pair within 1.2 times the sum of its covalent radii, and isn't a bond where anions lie between two metals.", "known_errors": "These ideal interfaces miss our marks against measured ones, which are rough, oxidised and full of defects. Our 52 barriers with HSE06's edges are a mean of 0.6 eV (28%) off, counting three that we couldn't calculate as wholly wrong, and their changes between electrodes 0.47 eV (94%), with 71% of signs right. In GaN the Fermi level always came out too near the valence band, by up to 1.2 eV. In our own tests, HSE06 in the whole stack differed from its edges alone by a mean of 0.15 eV, and by up to 0.7 (25%). An electrode twice as thick moved two stacks' barriers by up to 0.07 eV (3%), and Quantum ESPRESSO matched VASP's PBEsol barriers to a mean of 0.01 eV (under 1%). The barriers' changes on switching also miss our mark. Eight are a mean of 0.7 eV (130%) from measured ones, which is worse than guessing no change. SrRuO₃'s screening length on BaTiO₃ is 2.1 and 3.4 times two measured ones. An electrode twice as thick moved two stacks' changes by 0.05 eV (14 and 10%). The four built-in voltages that we checked against measurements were a mean of 1.3 V (about 190%) off, and two had the wrong sign. These energies have no measured values to be checked against. Faces of nearly the same energy can have very different barriers, and the search can miss a lower one. Between HfO₂, Hf₀.₅Zr₀.₅O₂ and ZrO₂ on one electrode, beyond the usual shift between those films, 30% of the barriers differed by over 0.25 eV (14% of their mean), and the worst by 2.5 eV, which can reverse the change on switching. So such a difference may come from the face that was found, and not from the film or electrode.", "numerical_checks": {"polarised_upwards": "The relaxation took 5 DFT points, and left a largest force of 0.024 eV/Å. A single point with spin ended with no moment over 0.05 µB. A finer k-mesh moves PBEsol's barriers by up to 0.005 eV (0.1% of its gap), and the voltage across the film from -0.319 to -0.311 V (by 3%).", "polarised_downwards": "The relaxation took 6 DFT points, and left a largest force of 0.027 eV/Å. A single point with spin ended with no moment over 0.05 µB. A finer k-mesh moves PBEsol's barriers by up to 0.008 eV (0.2% of its gap), and the voltage across the film from -0.807 to -0.802 V (by 1%)."}, "the_film's_bulk": {"lattice": "stress-free", "atoms_in_its_cell": 12, "that_cell's_r²SCAN+rVV10_edges_A": [5.245, 5.035, 5.057], "angles_deg": [90.0, 90.0, 90.0], "gaps_eV": {"r²SCAN+rVV10": 4.59, "PBEsol": 4.03, "LDA": 3.97, "RPBE": 4.14, "TASK": 5.33, "HSE06": 5.75}, "the_polar_phase's_r²SCAN+rVV10_polarisation_across_the_film_uC_per_cm2": 31.9, "its_PBEsol_optical_permittivity": 5.31}, "the_electrodes": {"crystal": "hcp Ru", "face": "Ru(0001)", "r²SCAN+rVV10_bulk_a_b_c_A": [2.699, 2.699, 4.255], "principal_strains_to_fit_the_film_percent": [2.6, -0.1], "atomic_planes": 6, "atoms_in_its_first_plane": {"Ru": 7}}, "on_switching": {"about": "Each polarity has its own lowest interfaces, so these include any change in their bonding or registry, which a real electrode may not follow. The effective screening length is ε₀ times the barrier's change over the displacement field's, and is negative where that bonding outweighs the imperfect screening.", "the_bottom_electrode": {"electron_barrier_with_the_polarisation_pointing_away_less_towards_it_eV": {"r²SCAN+rVV10": -0.31, "PBEsol": -0.27, "LDA": -0.28, "RPBE": -0.28, "TASK": -0.32, "the_methods_agree_in_sign": "yes", "PBEsol_on_a_finer_k-mesh": -0.27}, "r²SCAN+rVV10_effective_screening_length_A": -0.038}, "the_top_electrode": {"electron_barrier_with_the_polarisation_pointing_away_less_towards_it_eV": {"r²SCAN+rVV10": -0.21, "PBEsol": -0.22, "LDA": -0.2, "RPBE": -0.2, "TASK": -0.22, "the_methods_agree_in_sign": "yes", "PBEsol_on_a_finer_k-mesh": -0.22}, "r²SCAN+rVV10_effective_screening_length_A": -0.026}, "built-in_voltage_as_the_top's_electron_barrier_less_the_bottom's_interpolated_to_no_displacement_field_V": {"r²SCAN+rVV10": -0.52, "PBEsol": -0.51, "LDA": -0.52, "RPBE": -0.49, "TASK": -0.55, "the_methods_agree_in_sign": "yes"}, "mean_of_the_two_electron_barriers_upwards_less_downwards_eV": {"r²SCAN+rVV10": -0.05, "PBEsol": -0.03, "LDA": -0.04, "RPBE": -0.04, "TASK": -0.05, "the_methods_agree_in_sign": "too close to tell"}, "energy_polarised_upwards_less_downwards_J_per_m2": {"r²SCAN+rVV10": 0.27, "PBEsol": 0.27, "LDA": 0.27, "RPBE": 0.27, "the_methods_agree_in_sign": "yes", "PBEsol_on_a_finer_k-mesh": 0.27}, "r²SCAN+rVV10_voltage_on_the_top_electrode_that_would_make_both_equally_stable_to_first_order_V": -0.38}, "what_the_change_does": {"about": "These are against the same capacitor with no change. The changed face was searched afresh, so they include any change in its reconstruction or registry, which can outweigh a small change's own effect.", "without_the_change": "It stays polar, with 109% of the bulk's polarisation across its middle.", "polarised_upwards": {"outcome": "It stays polar, with 90% of the bulk's polarisation across its middle.", "shift_of_the_top's_electron_barrier_eV": {"r²SCAN+rVV10": -0.63, "PBEsol": -0.6, "LDA": -0.62, "RPBE": -0.58, "TASK": -0.66, "the_methods_agree_in_sign": "yes"}}, "polarised_downwards": {"outcome": "It stays polar, with 130% of the bulk's polarisation across its middle.", "shift_of_the_top's_electron_barrier_eV": {"r²SCAN+rVV10": -0.63, "PBEsol": -0.62, "LDA": -0.64, "RPBE": -0.6, "TASK": -0.66, "the_methods_agree_in_sign": "yes"}}}, "polarised_upwards": {"outcome": "It stays polar, with 90% of the bulk's polarisation across its middle.", "between_the_outermost_cation_planes_A": 14.74, "barriers_at_the_bottom_and_top_eV": {"HSE06's edges on r²SCAN+rVV10's line-up": {"for_electrons": [2.14, 1.82], "for_holes": [3.59, 3.91]}, "r²SCAN+rVV10": {"for_electrons": [1.72, 1.4], "for_holes": [2.85, 3.17]}, "PBEsol": {"for_electrons": [1.47, 1.15], "for_holes": [2.54, 2.86]}, "LDA": {"for_electrons": [1.4, 1.07], "for_holes": [2.55, 2.89]}, "RPBE": {"for_electrons": [1.54, 1.23], "for_holes": [2.58, 2.89]}, "TASK": {"for_electrons": [2.08, 1.75], "for_holes": [3.22, 3.56]}, "PBEsol_on_a_finer_k-mesh": {"for_electrons": [1.46, 1.15], "for_holes": [2.54, 2.85]}}, "upward_field_in_the_film_MV_per_cm": {"r²SCAN+rVV10": -2.2, "PBEsol": -2.2, "LDA": -2.3, "RPBE": -2.1, "TASK": -2.3}, "r²SCAN+rVV10_in_the_middle": {"upward_polarisation_of_its_structure_at_no_field_uC_per_cm2": 28.7, "upward_displacement_field_uC_per_cm2": 27.6, "strain_across_the_film_percent": 0.1}, "r²SCAN+rVV10_cation_planes_from_the_bottom": {"height_A": [0.0, 2.97, 5.92, 8.87, 11.82, 14.74], "cations'_offset_above_their_layer's_anions_A": [0.13, 0.16, 0.16, 0.16, 0.15, 0.15], "that_offset_in_the_bulk_A": [0.17, 0.17, 0.17, 0.17, 0.17, 0.17], "states_at_the_Fermi_level_per_eV_and_cation": [0.076, 0.0045, 0.00024, 0.0002, 0.0041, 0.098], "nearest_phase_of_each_layer": ["polar upwards", "polar upwards", "polar upwards", "polar upwards", "polar upwards", "polar upwards, but distorted"], "cations'_mean_Bader_charge_e": [2.57, 2.67, 2.67, 2.67, 2.67, 2.45]}, "r²SCAN+rVV10_interfaces": {"bottom": {"outermost_cations_to_the_electrode's_first_plane_A": 2.87, "that_plane's_buckling_A": 0.15, "outermost_non-metals'_heights_beyond_those_cations_A": {"O": [0.7, 0.77, 0.8, 0.95]}, "contacts_from_the_film_to_the_electrode": [{"pair": "O–Ru", "per_nm2": 11.0, "shortest_and_mean_A": [1.99, 2.19]}, {"pair": "Zr–Ru", "per_nm2": 17.7, "shortest_and_mean_A": [2.93, 3.42]}, {"pair": "Hf–Ru", "per_nm2": 15.5, "shortest_and_mean_A": [2.98, 3.42]}], "Bader_charge_of_the_electrode's_nearer_half_e_per_nm2": 1.17, "outermost_non-metals'_mean_Bader_charges_e": {"O": -1.25}, "search": "Of 192 structures relaxed on PET-MAD, no other was distinct and low enough to try in DFT."}, "top": {"outermost_cations_to_the_electrode's_first_plane_A": 2.8, "that_plane's_buckling_A": 0.32, "outermost_non-metals'_heights_beyond_those_cations_A": {"O": [-0.26, 0.78, 0.91, 0.97]}, "contacts_from_the_film_to_the_electrode": [{"pair": "O–Al", "per_nm2": 6.6, "shortest_and_mean_A": [1.81, 1.86]}, {"pair": "Zr–Al", "per_nm2": 11.0, "shortest_and_mean_A": [2.94, 3.19]}, {"pair": "Hf–Al", "per_nm2": 11.0, "shortest_and_mean_A": [3.04, 3.23]}], "Bader_charge_of_the_electrode's_nearer_half_e_per_nm2": 1.98, "outermost_non-metals'_mean_Bader_charges_e": {"O": -1.47}, "search": "PET-MAD relaxed 192 structures, and DFT tried 4. In J/m² over the chosen one they had 0.00, 0.02, 0.02, 0.26 in r²SCAN+rVV10, roughly, and 0.00, 0.02, 0.06, 0.16 on PET-MAD."}}, "r²SCAN+rVV10_structure": {"formula": "O48Hf12Zr12Al7Ru35", "cell_A": [[-3.486, 6.227, 0.0], [-7.27, 0.0, 0.0], [-1.649, -2.023, 30.808]], "only_these_atoms_are_printed": "those from 0.7 Å inside the outermost cations' planes to 3.7 Å outside", "atoms_x_y_z_A": "Ru -5.80 2.94 -2.93; Ru -7.84 4.70 -2.92; Ru -3.78 1.15 -2.90; Ru -6.31 0.37 -2.88; Ru -1.17 2.00 -2.86; Ru -3.25 3.83 -2.81; Ru -5.31 5.59 -2.78; O -7.81 4.45 -0.95; O -1.09 1.63 -0.80; O -5.65 1.08 -0.77; O -3.29 4.19 -0.70; O -5.46 5.35 -0.41; Hf -3.53 6.20 -0.10; Zr -5.20 3.19 -0.07; Zr -7.34 6.22 -0.04; Hf -8.95 3.24 0.21; O -3.53 2.02 0.56; O -5.00 5.49 14.19; O -8.64 3.58 14.47; Hf -6.73 4.26 14.58; Hf -4.84 1.42 14.70; Zr -3.24 4.33 14.80; Zr -1.08 1.31 14.87; O -6.42 0.25 15.51; O -3.01 1.79 15.65; O -5.12 3.38 15.71; Al -6.00 0.53 17.36; Al -3.25 1.47 17.44; Al -5.37 3.34 17.50; Al -7.40 5.12 17.53; Al -7.91 2.42 17.60; Al -4.78 5.98 17.61; Al -2.71 4.18 17.68"}}, "polarised_downwards": {"outcome": "It stays polar, with 130% of the bulk's polarisation across its middle.", "between_the_outermost_cation_planes_A": 14.71, "barriers_at_the_bottom_and_top_eV": {"HSE06's edges on r²SCAN+rVV10's line-up": {"for_electrons": [2.45, 1.61], "for_holes": [3.3, 4.14]}, "r²SCAN+rVV10": {"for_electrons": [2.03, 1.19], "for_holes": [2.56, 3.4]}, "PBEsol": {"for_electrons": [1.74, 0.93], "for_holes": [2.28, 3.09]}, "LDA": {"for_electrons": [1.68, 0.86], "for_holes": [2.29, 3.11]}, "RPBE": {"for_electrons": [1.81, 1.02], "for_holes": [2.32, 3.11]}, "TASK": {"for_electrons": [2.41, 1.53], "for_holes": [2.91, 3.79]}, "PBEsol_on_a_finer_k-mesh": {"for_electrons": [1.73, 0.93], "for_holes": [2.29, 3.09]}}, "upward_field_in_the_film_MV_per_cm": {"r²SCAN+rVV10": -5.7, "PBEsol": -5.5, "LDA": -5.6, "RPBE": -5.4, "TASK": -6.0}, "r²SCAN+rVV10_in_the_middle": {"upward_polarisation_of_its_structure_at_no_field_uC_per_cm2": -41.6, "upward_displacement_field_uC_per_cm2": -44.3, "strain_across_the_film_percent": 0.0}, "r²SCAN+rVV10_cation_planes_from_the_bottom": {"height_A": [0.0, 2.93, 5.87, 8.82, 11.77, 14.71], "cations'_offset_above_their_layer's_anions_A": [-0.26, -0.21, -0.21, -0.21, -0.22, -0.21], "that_offset_in_the_bulk_A": [-0.17, -0.17, -0.17, -0.17, -0.17, -0.17], "states_at_the_Fermi_level_per_eV_and_cation": [0.13, 0.0065, 0.00037, 0.00017, 0.0025, 0.048], "nearest_phase_of_each_layer": ["polar downwards, but distorted", "polar downwards", "polar downwards", "polar downwards", "polar downwards", "polar downwards"], "cations'_mean_Bader_charge_e": [2.5, 2.67, 2.67, 2.67, 2.67, 2.53]}, "r²SCAN+rVV10_interfaces": {"bottom": {"outermost_cations_to_the_electrode's_first_plane_A": 2.77, "that_plane's_buckling_A": 0.16, "outermost_non-metals'_heights_beyond_those_cations_A": {"O": [-0.4, 0.63, 0.7, 0.77]}, "contacts_from_the_film_to_the_electrode": [{"pair": "O–Ru", "per_nm2": 6.6, "shortest_and_mean_A": [2.04, 2.09]}, {"pair": "Zr–Ru", "per_nm2": 17.7, "shortest_and_mean_A": [2.93, 3.38]}, {"pair": "Hf–Ru", "per_nm2": 13.3, "shortest_and_mean_A": [2.96, 3.26]}], "Bader_charge_of_the_electrode's_nearer_half_e_per_nm2": -0.95, "outermost_non-metals'_mean_Bader_charges_e": {"O": -1.27}, "search": "PET-MAD relaxed 192 structures, and DFT tried 4. In J/m² over the chosen one they had 0.00, 0.05, 0.06, 0.30 in r²SCAN+rVV10, roughly, and 0.00, 0.02, 0.09, 0.31 on PET-MAD."}, "top": {"outermost_cations_to_the_electrode's_first_plane_A": 2.87, "that_plane's_buckling_A": 0.44, "outermost_non-metals'_heights_beyond_those_cations_A": {"O": [0.43, 0.9, 1.0, 1.15]}, "contacts_from_the_film_to_the_electrode": [{"pair": "O–Al", "per_nm2": 8.8, "shortest_and_mean_A": [1.76, 1.86]}, {"pair": "Hf–Al", "per_nm2": 11.0, "shortest_and_mean_A": [2.97, 3.28]}, {"pair": "Zr–Al", "per_nm2": 13.3, "shortest_and_mean_A": [3.06, 3.28]}], "Bader_charge_of_the_electrode's_nearer_half_e_per_nm2": 4.2, "outermost_non-metals'_mean_Bader_charges_e": {"O": -1.44}, "search": "PET-MAD relaxed 192 structures, and DFT tried 4. In J/m² over the chosen one they had 0.00, 0.09, 0.18, 0.19 in r²SCAN+rVV10, roughly, and 0.00, 0.11, 0.23, 0.26 on PET-MAD."}}, "r²SCAN+rVV10_structure": {"formula": "O48Hf12Zr12Ru35Al7", "cell_A": [[-3.486, 6.227, 0.0], [-7.27, 0.0, 0.0], [1.181, -1.071, 30.759]], "only_these_atoms_are_printed": "those from 0.7 Å inside the outermost cations' planes to 3.7 Å outside", "atoms_x_y_z_A": "Ru -8.21 2.12 -2.84; Ru -6.11 0.35 -2.81; Ru -5.53 2.96 -2.79; Ru -2.91 3.85 -2.77; Ru -3.46 1.25 -2.75; Ru -7.64 4.79 -2.73; Ru -4.85 5.76 -2.68; O -5.72 2.80 -0.77; O -7.81 4.43 -0.70; O -4.25 6.08 -0.63; Hf -5.88 4.82 -0.08; Zr -9.71 4.88 -0.06; Zr -7.55 1.93 0.00; Hf -4.04 1.91 0.13; O -2.15 2.64 0.40; O -5.75 0.69 0.57; O -7.37 4.22 14.17; Hf -1.83 2.97 14.49; Zr -5.61 3.09 14.73; Zr -6.87 6.22 14.74; Hf -7.26 0.03 14.90; O -5.14 5.05 15.14; O -5.30 0.84 15.35; O -7.47 2.13 15.61; O -9.69 4.49 15.71; O -2.82 1.69 15.87; Al -5.37 0.78 17.34; Al -7.37 2.53 17.46; Al -9.53 4.40 17.51; Al -2.81 1.60 17.63; Al -6.90 5.20 17.67; Al -4.90 3.41 17.69; Al -4.20 6.11 17.78"}}, "run_times": ["r²SCAN+rVV10 relaxation of the film's bulk crystal in VASP (12 atoms): 830 s on 32 vCPUs (AMD EPYC).", "r²SCAN+rVV10, PBEsol, LDA, RPBE, TASK band edges of the film's bulk crystal in VASP (12 atoms): 117 s on 32 vCPUs (AMD EPYC).", "HSE06 band edges of the film's bulk crystal in VASP (12 atoms): 3,415 s on 32 vCPUs (AMD EPYC).", "r²SCAN+rVV10 Berry phases and PBEsol optical permittivity of the film's bulk crystal in VASP (12 atoms): 938 s on 32 vCPUs (AMD EPYC).", "r²SCAN+rVV10 relaxation of an electrode's bulk crystal in VASP (2 atoms): 217 s on 16 vCPUs (AMD EPYC).", "search for an interface's structure with the learned potential PET-MAD, 4 runs (78 atoms): 348 to 448 s each on 32 vCPUs (AMD EPYC).", "first relaxation of a capacitor with the learned potential PET-MAD, 15 runs (90 to 114 atoms): 11 to 27 s each on 8 vCPUs (AMD EPYC, Intel Xeon).", "r²SCAN+rVV10 relaxation of a capacitor in VASP, with steps from PET-MAD, 15 runs (90 to 114 atoms): 1,007 to 3,894 s each on 32 vCPUs (AMD EPYC, Intel Xeon).", "r²SCAN+rVV10 single point of a capacitor in VASP, with Bader charges by critic2, 3 runs (114 atoms): 701 to 1,322 s each on 32 vCPUs (AMD EPYC, Intel Xeon).", "PBEsol, LDA, RPBE single points of a capacitor in VASP, 3 runs (114 atoms): 815 to 1,220 s each on 32 vCPUs (AMD EPYC, Intel Xeon).", "PBEsol single point of a capacitor in VASP, 3 runs (114 atoms): 607 to 1,480 s each on 32 vCPUs (AMD EPYC, Intel Xeon).", "r²SCAN+rVV10 single point of a capacitor with spin in VASP, 3 runs (114 atoms): 1,820 to 2,412 s each on 32 vCPUs (AMD EPYC, Intel Xeon).", "TASK single point of a capacitor in VASP, 3 runs (114 atoms): 727 to 1,026 s each on 32 vCPUs (AMD EPYC, Intel Xeon).", "r²SCAN+rVV10 band edges and Berry phase of a crystal that repeats the film's middle in VASP, 3 runs (12 atoms): 73 to 101 s each on 32 vCPUs (AMD EPYC)."]}